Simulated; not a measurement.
{"formula": "CsRbNaP", "space_group": "P-3m1", "property": "electric field gradients and quadrupole couplings", "method": {"name": "r²SCAN+rVV10", "program": "dft", "known_error": "In our tests on 74 crystals, 83 quadrupole couplings of various elements lay typically 10% from the measured ones, and within 25% four times in five, though small ones can be far off."}, "notes": ["The gradients are for atoms at rest. Vzz is the tensor's principal value of largest size. A coupling is the size of eQVzz/h, for the isotope's tabulated quadrupole moment Q (Stone, IAEA, INDC(NDS)-0833, 2021)."], "caution": "The crystal's structure or ground state is in some doubt; see the notes after the results.", "structure": {"cell": {"a": 5.276, "c": 11.685}, "sites": [["Cs", "2d", "1/3", "2/3", 0.0987], ["Rb", "2d", "1/3", "2/3", 0.4179], ["Na", "2c", 0, 0, 0.268], ["P", "2d", "1/3", "2/3", 0.734]], "relaxed_in": "r²SCAN+rVV10", "starting_structure": "a guess, made by putting other elements into another crystal's structure, and relaxing or resizing it with learned potentials"}, "values": {"sites": {"Cs": {"Vzz_1e21_V_per_m2": 0.027, "asymmetry": 0.0, "isotope": "133Cs", "quadrupole_coupling_size_MHz": 0.0022, "highest_NQR_line_MHz": 0.0005}, "Rb": {"Vzz_1e21_V_per_m2": -1.37, "asymmetry": 0.0, "isotope": "87Rb", "quadrupole_coupling_size_MHz": 4.44, "highest_NQR_line_MHz": 2.22}, "Na": {"Vzz_1e21_V_per_m2": 2.14, "asymmetry": 0.0, "Vzz_axis": "along c", "isotope": "23Na", "quadrupole_coupling_size_MHz": 5.39, "highest_NQR_line_MHz": 2.7}, "P": {"Vzz_1e21_V_per_m2": 0.188, "asymmetry": 0.0}}}, "ground_state": {"method": "r²SCAN+rVV10", "program": "dft", "energy_above_hull_meV_per_atom": 1, "magnetic_order": "none"}, "notes_on_the_results": {"notes": ["The remaining notes are on the crystal's structure and ground state.", "At its size, the gap in r²SCAN+rVV10 is typically 20 to 40% too narrow, by our tests, and can be under half the real one."]}, "run_times": {"this_property": ["r²SCAN+rVV10 single point with electric field gradients (8 atoms, 196 k-points): 18 s on 4 vCPUs (Intel Xeon)."]}}